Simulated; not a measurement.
{"formula": "Y4Mo4O11", "space_group": "Pbam", "property": "band gap and magnetic moments under pressure", "method": {"name": "r²SCAN+U (U = 2.7 eV on Mo), from cells of slightly less and more volume with the shape and atoms relaxed, at 0 K", "program": "dft", "known_error": "In our tests of r²SCAN on nine mostly stiff crystals without moments, the gap's dE/d ln V was on average 1.0 eV from the measured one and its dE/dP 7 meV per GPa, though a soft crystal's error per GPa can be many times that, and those tests say nothing of a magnet's slopes."}, "notes": ["The remaining notes are on the crystal's structure and ground state.", "The gap in r²SCAN+U may be too narrow, but a U on Mo or W can also open a gap in a crystal that is really a metal.", "r²SCAN+U can choose the wrong magnetic order, or give one to a crystal that really has none."], "caution": "Some of these results are doubtful; see the notes after them.", "values": {"gap_slope_with_pressure_meV_per_GPa": -6.2, "gap_slope_with_log_volume_eV": 0.85, "least_direct_gap_slope_with_log_volume_eV": 1.09, "log_moment_slope_with_log_volume": 1.5, "hydrostatic_bulk_modulus_GPa": 136}, "structure": {"cell": {"a": 10.779, "b": 16.025, "c": 5.792}, "sites": [["Y", "4g", 0.0804, 0.0977, 0], ["Y", "4g", 0.1785, 0.7752, 0], ["Y", "4h", 0.1015, 0.2356, 0.5], ["Y", "4h", 0.1112, 0.9207, 0.5], ["Mo", "4g", 0.0995, 0.4276, 0], ["Mo", "4h", 0.0946, 0.4329, 0.5], ["Mo", "8i", 0.1374, 0.5879, 0.2528], ["O", "4e", 0, 0, 0.2524], ["O", "4g", 0.0469, 0.6589, 0], ["O", "4g", 0.2364, 0.5205, 0], ["O", "4h", 0.0407, 0.6579, 0.5], ["O", "4h", 0.2377, 0.5198, 0.5], ["O", "8i", 0.0349, 0.8269, 0.251], ["O", "8i", 0.1946, 0.3593, 0.2585], ["O", "8i", 0.2271, 0.1748, 0.2375]], "relaxed_in": "r²SCAN+U (U = 2.7 eV on Mo)", "starting_structure": "a measured one from the Crystallography Open Database"}, "ground_state": {"method": "r²SCAN+U", "program": "dft", "energy_above_hull_meV_per_atom": 107, "band_gap_eV": 1.47, "magnetic_order": "antiferromagnetic"}, "notes_on_the_results": {"notes": ["With 2% less and more volume (steps of 0.02 in ln V), and the shape and atoms relaxed, in the same magnetic order, the pressure changes by +2.81 and −2.64 GPa, which is a bulk modulus of 136 GPa. Each 1% of volume changes a by 0.32%, b by 0.34% and c by 0.34%.", "The r²SCAN+U gap changes by −20 meV when squeezed and by +14 meV when stretched, so dE/d ln V is 0.85 eV and dE/dP is −6.2 meV per GPa.", "The least direct gap changes by −25 meV when squeezed and by +19 meV when stretched, so its dE/d ln V is 1.09 eV and its dE/dP is −8.0 meV per GPa.", "The integral of the spin density's size, which is 0.49 μB per atom, changes by −3.17% when squeezed and by +2.82% when stretched, so d ln m/d ln V is 1.50.", "A slope of under 1 eV in the volume is within the method's error, so even its sign is unsure.", "The remaining notes are on the crystal's structure and ground state.", "The lowest calculated mixture of competing phases rests on the fitted energy of Mo, with which that metal's compounds are usually off by 0.1 eV for each of its atoms, and seldom by over 0.3. Alloys and other metal-rich compounds of Mo are left out in r²SCAN+U, and one of them might lower the mixture.", "In its magnetic order, a distortion shifts atoms by up to 0.03 Å, which is averaged out in the structure that is given.", "A U works against bonds between atoms of Mo or W, and favours moments in their place. In this crystal, atoms of Mo or W have moments, and their polyhedra share edges or faces. Not all such neighbours really bond. But if these do, their moments, their couplings and the gap may be false, and a form with shorter bonds may be more stable. An oxide may also seem much more stable than it is: of 36 with such moments, the U lowered the energy above the hull in 28, and by over 100 meV per atom in 11."]}, "run_times": {"this_property": ["r²SCAN+U relaxation in a fixed cell, 6 runs (76 atoms, 40 k-points, spin-polarised): from 6.2 min (4 steps) to 13 min (7 steps) on 16 vCPUs (AMD EPYC), summing to 60 min.", "r²SCAN+U single point with band energies, 3 runs (76 atoms, 40 k-points, spin-polarised): from 4.9 min (bands at 48 k-points) to 5.6 min (bands at 54 k-points) on 16 vCPUs (AMD EPYC), summing to 16 min.", "Together these used 20 vCPU-hours."]}}